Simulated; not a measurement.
{"formula": "PrRh2Ge2", "space_group": "I4/mmm", "property": "shifts of the vibrations at Γ with pressure", "method": {"name": "harmonic modes at Γ, from force constants by perturbation theory in r²SCAN, in cells with 2% less and more volume, with the shape and atoms relaxed", "program": "Our DFT code, with our own scripts for the modes and their slopes", "known_error": "In our only test on a metal, Sb, the slope was nearly twice the measured one, while in 14 insulators without moments, half of 62 measured slopes, all under 10 cm⁻¹ per GPa, were met within 0.4."}, "notes": ["A Grüneisen parameter is −d ln ν/d ln V, and a slope is that times the frequency over the bulk modulus, both at zero pressure and 0 K.", "In our tests, two codes' Grüneisen parameters differed by up to 0.15 for lines above 170 cm⁻¹, and mostly by up to 0.4 for those from 90 to 150, and none under 90 was compared. For a line near 90 cm⁻¹ that pressure softens fast, they were −5.9 and −4.4.", "In our tests on 20 non-magnetic metals in r²SCAN, 1.5 times the k-points along each axis changed the highest line's Grüneisen parameter by 3% or less in 18, and by 10 and 14% in the other two.", "The k-points can move a metal's low modes far: in our tests a denser mesh raised one by half in one metal, and made a large imaginary one real in another.", "Our tests of these vibrations against measurement had no crystal with a partly filled 4f shell in the core.", "The remaining notes are on the crystal's structure and ground state.", "Pr is calculated as trivalent, with its 4f electrons held in the core, so their moment and levels are left out. Its PAW file is pslibrary's, regenerated with an added f projector that was set by agreement with VASP."], "caution": "Some of these results are doubtful; see the notes after them.", "structure": {"cell": {"a": 4.165, "c": 10.539}, "sites": [["Pr", "2a", 0, 0, 0], ["Rh", "4d", 0, 0.5, 0.25], ["Ge", "4e", 0, 0, 0.3739]], "relaxed_in": "r²SCAN", "starting_structure": "a measured one from the Crystallography Open Database"}, "values": {"highest_mode_slope_cm-1_per_GPa": 2.9, "highest_mode_gruneisen_parameter": 1.5, "least_gruneisen_parameter_of_modes_from_50_cm-1": 1.2, "modes": [{"frequency_cm-1": 110, "symmetry": "Eu", "allowed_in": "infrared", "gruneisen_parameter": 2.9, "slope_cm-1_per_GPa": 2.4, "kinetic_energy_and_motion": "Pr 70%, Rh 26%"}, {"frequency_cm-1": 123, "symmetry": "A2u", "allowed_in": "infrared", "gruneisen_parameter": 2.4, "slope_cm-1_per_GPa": 2.3, "kinetic_energy_and_motion": "Pr 71%, Rh 18%"}, {"frequency_cm-1": 136, "symmetry": "B1g", "allowed_in": "Raman", "gruneisen_parameter": 1.4, "slope_cm-1_per_GPa": 1.4, "kinetic_energy_and_motion": "Rh 100%"}, {"frequency_cm-1": 146, "symmetry": "Eg", "allowed_in": "Raman", "gruneisen_parameter": 1.2, "slope_cm-1_per_GPa": 1.4, "kinetic_energy_and_motion": "Ge 60%, Rh 40%"}, {"frequency_cm-1": 217, "symmetry": "A2u", "allowed_in": "infrared", "gruneisen_parameter": 1.47, "slope_cm-1_per_GPa": 2.5, "kinetic_energy_and_motion": "Ge 60%, Rh 40%; stretches Rh–Ge"}, {"frequency_cm-1": 230, "symmetry": "Eu", "allowed_in": "infrared", "gruneisen_parameter": 1.45, "slope_cm-1_per_GPa": 2.6, "kinetic_energy_and_motion": "Ge 66%, Rh 32%; stretches Rh–Ge"}, {"frequency_cm-1": 231, "symmetry": "A1g", "allowed_in": "Raman", "gruneisen_parameter": 2.31, "slope_cm-1_per_GPa": 4.1, "kinetic_energy_and_motion": "Ge 100%"}, {"frequency_cm-1": 251, "symmetry": "Eg", "allowed_in": "Raman", "gruneisen_parameter": 1.5, "slope_cm-1_per_GPa": 2.9, "kinetic_energy_and_motion": "Rh 60%, Ge 40%; stretches Rh–Ge"}], "bulk_modulus_GPa": 129, "percent_change_of_axes_for_1_percent_of_volume": {"a": 0.28, "c": 0.44}}, "ground_state": {"method": "r²SCAN", "program": "our DFT code", "energy_above_hull_meV_per_atom": 0, "magnetic_order_without_4f_moments": "none"}, "notes_on_the_results": {"notes": ["If it's really a metal, free electrons largely hide the infrared lines.", "A separate calculation of its harmonic spectrum, by frozen waves, found no imaginary mode at its own wavevectors.", "The remaining notes are on the crystal's structure and ground state.", "Learned potentials relaxed some other structures of this formula and put them higher, and DFT didn't calculate them, so one may still be lower."]}, "run_times": {"this_property": ["Our DFT code, r²SCAN relaxation in a fixed cell, 5 runs (5 atoms, 972 k-points): from 7 s (1 step) to 26 s (3 steps) on 4 vCPUs, summing to 87 s.", "Our DFT code, r²SCAN DFPT Γ-point phonons with their ground state, 3 runs (5 atoms, 972 k-points): 2.6 to 3.2 min each on 16 vCPUs (Intel Xeon), summing to 8.6 min.", "Together these used 2.4 vCPU-hours."]}}